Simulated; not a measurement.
{"series": "The ions of MMe3(Me-amd), in the gas", "what_changes": "the central atom, M", "about": "These values are gathered from the members' own records, and the series may have further members that aren't given here. A pair of members is compared in the methods that have both. The methods disagree on it if two put it in opposite orders, each by more than any stated margin, and it's otherwise too close to tell if one is within that margin. Signs are counted likewise. A percentage is null where the mean size is within the margin. Agreement between methods doesn't show that they're right.", "quantities": [{"quantity": "the vertical ionisation energy, in eV", "methods_and_checks": ["Single points in PySCF, in a triple-zeta basis with diffuse functions (quadruple zeta for CCSD(T)), on ωB97X-D3(BJ) structures, with a shared spin–orbit shift and, unless the value is vertical, zero-point energy. A member may never have been made. The check that follows covers only the members that are marked as within it. On 58 measured vertical ionisation energies of main-group molecules (all closed-shell, and mostly halides, hydrides and organics), ωB97M-V is off by a mean of 0.14 eV (1.3%), which passes the limit of 3% that was set beforehand, as do its trends."], "members": [{"member": "SiMe3(Me-amd)", "ωB97M-V": 7.8, "PBE0-D3(BJ)": 7.61, "r²SCAN-D4": 7.51, "B2GP-PLYP-D3(BJ)": 7.87}, {"member": "GeMe3(Me-amd)", "ωB97M-V": 7.54, "PBE0-D3(BJ)": 7.37, "r²SCAN-D4": 7.27, "B2GP-PLYP-D3(BJ)": 7.61}, {"member": "SnMe3(Me-amd)", "ωB97M-V": 7.47, "PBE0-D3(BJ)": 7.31, "r²SCAN-D4": 7.23, "B2GP-PLYP-D3(BJ)": 7.54}], "agreement": {"margin": 0.05, "all methods": {"on_each_member's_sign": {"agree": 3, "disagree": 0}, "on_each_pair's_order": {"agree": 2, "disagree": 0, "too_close_to_tell": 1}}, "PBE0-D3(BJ) against ωB97M-V": {"on_each_member's_sign": {"agree": 3, "disagree": 0}, "on_each_pair's_order": {"agree": 3, "disagree": 0}, "mean_difference": -0.173, "mean_absolute_difference_as_percent_of_the_mean_size": 2.3, "mean_absolute_difference_in_changes_between_members_as_percent_of_their_mean_size": 9.1}, "r²SCAN-D4 against ωB97M-V": {"on_each_member's_sign": {"agree": 3, "disagree": 0}, "on_each_pair's_order": {"agree": 2, "disagree": 0, "too_close_to_tell": 1}, "mean_difference": -0.267, "mean_absolute_difference_as_percent_of_the_mean_size": 3.5, "mean_absolute_difference_in_changes_between_members_as_percent_of_their_mean_size": 15.2}, "B2GP-PLYP-D3(BJ) against ωB97M-V": {"on_each_member's_sign": {"agree": 3, "disagree": 0}, "on_each_pair's_order": {"agree": 3, "disagree": 0}, "mean_difference": 0.07, "mean_absolute_difference_as_percent_of_the_mean_size": 0.9, "mean_absolute_difference_in_changes_between_members_as_percent_of_their_mean_size": 0.0}}}, {"quantity": "the adiabatic ionisation energy, in eV", "methods_and_checks": ["Single points in PySCF, in a triple-zeta basis with diffuse functions (quadruple zeta for CCSD(T)), on ωB97X-D3(BJ) structures, with a shared spin–orbit shift and, unless the value is vertical, zero-point energy. A member may never have been made. Each ion has the lowest form that any start reached. Other isomers weren't searched for, and may lie lower. The check that follows covers only the members that are marked as within it. On 34 measured adiabatic ionisation energies of main-group molecules (mostly small hydrides, halides and alkyls, and none of Ga, In, Sn or Zn), ωB97M-V is off by a mean of 0.16 eV (1.6%), which passes the limit of 3% that was set beforehand, as do its trends."], "members": [{"member": "SiMe3(Me-amd)", "ωB97M-V": 7.43, "PBE0-D3(BJ)": 7.27, "r²SCAN-D4": 7.19, "B2GP-PLYP-D3(BJ)": 7.5}, {"member": "GeMe3(Me-amd)", "ωB97M-V": 7.19, "PBE0-D3(BJ)": 7.05, "r²SCAN-D4": 6.97, "B2GP-PLYP-D3(BJ)": 7.27}, {"member": "SnMe3(Me-amd)", "ωB97M-V": 7.1, "PBE0-D3(BJ)": 6.96, "r²SCAN-D4": 6.91, "B2GP-PLYP-D3(BJ)": 7.18}], "agreement": {"margin": 0.05, "all methods": {"on_each_member's_sign": {"agree": 3, "disagree": 0}, "on_each_pair's_order": {"agree": 3, "disagree": 0}}, "PBE0-D3(BJ) against ωB97M-V": {"on_each_member's_sign": {"agree": 3, "disagree": 0}, "on_each_pair's_order": {"agree": 3, "disagree": 0}, "mean_difference": -0.147, "mean_absolute_difference_as_percent_of_the_mean_size": 2.0, "mean_absolute_difference_in_changes_between_members_as_percent_of_their_mean_size": 6.1}, "r²SCAN-D4 against ωB97M-V": {"on_each_member's_sign": {"agree": 3, "disagree": 0}, "on_each_pair's_order": {"agree": 3, "disagree": 0}, "mean_difference": -0.217, "mean_absolute_difference_as_percent_of_the_mean_size": 3.0, "mean_absolute_difference_in_changes_between_members_as_percent_of_their_mean_size": 15.2}, "B2GP-PLYP-D3(BJ) against ωB97M-V": {"on_each_member's_sign": {"agree": 3, "disagree": 0}, "on_each_pair's_order": {"agree": 3, "disagree": 0}, "mean_difference": 0.0767, "mean_absolute_difference_as_percent_of_the_mean_size": 1.1, "mean_absolute_difference_in_changes_between_members_as_percent_of_their_mean_size": 3.0}}}, {"quantity": "the peak of the total cross section for ionisation by electrons, in Å²", "methods_and_checks": ["The binary-encounter-Bethe (BEB) model, on PySCF's Hartree–Fock orbitals with its threshold moved to DFT's ionisation energy, or on G₀W₀'s levels from ωB97X-D3(BJ). Both have core potentials beyond Ne. On 13 measured peak cross sections of main-group molecules (etchants, CO2 and halides of Si, Ga, Ge and Sn), BEB on Hartree–Fock's levels is off by a mean of 1.54 Å² (20.6%), and it misses the limits that were set beforehand (20% in values, 50% in their differences, and 85% of those with the right sign). On those 13, BEB on G₀W₀'s levels is off by 22.7%, and misses the limits too. On 7 more (alcohols, oxides of nitrogen and C2H2), which are too few to judge, the two are off by 12.5% and 20.6%, or 16.1% and 19.5% with a rough value for SiMe4."], "members": [{"member": "SiMe3(Me-amd)", "BEB on Hartree–Fock's levels": 26.0, "BEB on G₀W₀'s levels": 29.4}, {"member": "GeMe3(Me-amd)", "BEB on Hartree–Fock's levels": 26.4, "BEB on G₀W₀'s levels": 29.9}, {"member": "SnMe3(Me-amd)", "BEB on Hartree–Fock's levels": 27.1, "BEB on G₀W₀'s levels": 30.5}], "agreement": {"BEB on G₀W₀'s levels against BEB on Hartree–Fock's levels": {"on_each_member's_sign": {"agree": 3, "disagree": 0}, "on_each_pair's_order": {"agree": 3, "disagree": 0}, "mean_difference": 3.43, "mean_absolute_difference_as_percent_of_the_mean_size": 13.0, "mean_absolute_difference_in_changes_between_members_as_percent_of_their_mean_size": 9.1}}}, {"quantity": "the mean static electronic polarisability, in Å³", "methods_and_checks": ["ωB97M-V without its VV10 term, in PySCF, with all electrons in x2c-TZVPPall and diffuse functions. The polarisability is the electronic part alone, from the dipole in small static fields. The check that follows covers only the members that are marked as within it. On 16 measured polarisabilities (of hydrides, halides, three metallocenes and OsO4), ωB97M-V is off by a mean of 0.31 Å³ (3.6%), which passes the limit of 6% that was set beforehand, as do its trends."], "members": [{"member": "SiMe3(Me-amd)", "ωB97M-V": 19.3}, {"member": "GeMe3(Me-amd)", "ωB97M-V": 20.1}, {"member": "SnMe3(Me-amd)", "ωB97M-V": 21.5}]}]}